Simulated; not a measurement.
{"formula": "SnO2", "space_group": "Pbcn", "property": "Bader charges", "method": {"name": "r²SCAN, with Bader's analysis of the density", "program": "our DFT code", "known_error": "In our tests on over 100 crystals, our DFT code's and VASP's mean charges of an element differed by 0.01 e in the median, and by about 0.3 e at most, in perchlorates, where our DFT code's match a calculation with all the electrons."}, "notes": ["A Bader charge is not an oxidation state: in a salt it's usually smaller, and in an alloy it also counts how the atoms share the space.", "Our own script averages the atoms' charges, and gives any maximum of the density on a bond between two like atoms of a non-metal or metalloid to those atoms.", "The values leave out spin–orbit coupling.", "The remaining notes are on the crystal's structure and ground state.", "The gap of an oxide of Zn, Cd, In or tetravalent Sn in r²SCAN is often half the real one."], "structure": {"cell": {"a": 4.731, "b": 5.744, "c": 5.239}, "sites": [["Sn", "4c", 0, 0.165, 0.25], ["O", "8d", 0.2298, 0.1077, 0.5789]], "relaxed_in": "r²SCAN", "starting_structure": "a calculated one from the Open Quantum Materials Database"}, "values": {"mean_charges_e": {"Sn": 2.62, "O": -1.31}, "mean_basin_volumes_Å3": {"Sn": 9.9, "O": 12.9}}, "ground_state": {"method": "r²SCAN", "program": "our DFT code", "energy_above_hull_meV_per_atom": 17, "magnetic_order": "none"}, "notes_on_the_results": {"notes": ["The remaining notes are on the crystal's structure and ground state.", "The crystal lies 17 meV per atom above another structure of this formula, one from the Materials Project in space group P4_2/mnm."]}, "run_times": {"this_property": ["Our DFT code, r²SCAN single point with Bader charges (12 atoms, 256 k-points): 18 s on 4 vCPUs (Intel Xeon)."]}}